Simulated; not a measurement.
{"title": "The residual resistivity of Cu (fcc) with Re on sites of Cu, 12.0 for each 100 of all its sites", "composition, at.%": {"Cu": 88.0, "Re": 12.0}, "the perfect crystal": "Cu (fcc), Fm-3m (225)", "series": ["The residual resistivity of Cu (fcc) with Re on sites of Cu", "The residual resistivity of Cu (fcc) with defects, about 12 for each 100 of all the crystal's sites", "The residual resistivity of metals with Re on sites of the host, about 12 for each 100 of all the crystal's sites"], "method": "The Kubo–Greenwood formula, summed by our own script on the levels and velocities of plane-wave PAW DFT in VASP 6.6.1, in r²SCAN, PBEsol and LDA, all on structures that PBEsol relaxed at 400 eV on 2×2×2 k-points. Each method has one self-consistent run on each cell, on 8 other inequivalent k-points, at 400 eV, with a Gaussian smearing of 0.1 eV and the PBE PAW datasets Cu and Re. The runs have no spin, and no moments were tried. A periodic cell conducts perfectly by itself, so each one's conductivity, as a mean over directions, was summed with an added scattering rate η of 0.1 to 0.5 eV (a Lorentzian's half width), and fitted to 1/(ρ + aη) + cη. The result is the cells' mean ρ, and the extrapolation is our own. The atoms are at rest, so it leaves out phonons, as well as grain boundaries, surfaces, spin–orbit coupling and localisation beyond the cell.", "structures found by": "Three supercells of different shapes each had 208 Cu sites. In each, 25 random Cu atoms were replaced by Re. Each cell was shaken and relaxed on the learned potential PET-MAD, and PBEsol then relaxed its atoms and its cell. The disorder is frozen in, and wasn't annealed. We didn't calculate whether the crystal would hold so much, or would hold it in this form, so a real film may instead have other defects, clusters or a second phase.", "our tests": "We compared about 680 of our results with about 3 defects for each 100 sites, in PBEsol, with the dilute limit by another method and program, which they needn't match exactly. In hosts with ample carriers, about 530 defects with no spin gave a median of 0.99 times that limit, with four fifths between 0.78 and 1.22 times, and all between 0.3 and 2.5. Another 70 weak scatterers, whose limit is under 5 µΩ·cm, gave 0.8 to 2.3 times, and 34 that were run with spin 0.2 to 1.9. In semimetals and other hosts with few carriers, 46 gave 0.1 to 3.3 times. That leaves out the cases that we call unresolved and ten whose guests lay in another place, and no larger amount was compared. The functionals share these errors, so their spread is no bound on them.", "lab check": "This method narrowly passed its lab check on crystals. r²SCAN (or PBEsol, for three with moments) was off by a factor of 1.32 on average, where our limit for passing is 1.35, against the measured residual resistivities of 21 crystals with 2 to 26% of vacancies or solutes. It gave 0.6 to 1.3 times the measured value, but 3.5 times for one nitride whose perfect crystal is unstable. It put in the right order all ten pairs that differ only in amount, and whose measured values differ by over 20%. None had interstitials or exchanged atoms, and none was of NiAl, TiN, Ru, Mo, Rh or Ir.", "results": {"r²SCAN": {"the residual resistivity, in µΩ·cm": 149, "the same from each cell alone, µΩ·cm": [148, 147, 151], "the same from η of 0.2 to 0.6 eV, µΩ·cm": 147, "the same for the perfect crystal, which should give zero, µΩ·cm": 0.0, "states at the Fermi level, per eV and atom": 0.44, "the perfect crystal's states there": 0.29}, "PBEsol": {"the residual resistivity, in µΩ·cm": 145, "the same from each cell alone, µΩ·cm": [145, 144, 147], "the same from η of 0.2 to 0.6 eV, µΩ·cm": 143, "the same for the perfect crystal, which should give zero, µΩ·cm": 0.0, "states at the Fermi level, per eV and atom": 0.48, "the perfect crystal's states there": 0.31}, "LDA": {"the residual resistivity, in µΩ·cm": 144, "the same from each cell alone, µΩ·cm": [144, 143, 146], "the same from η of 0.2 to 0.6 eV, µΩ·cm": 143, "the same for the perfect crystal, which should give zero, µΩ·cm": 0.0, "states at the Fermi level, per eV and atom": 0.48, "the perfect crystal's states there": 0.31}}, "the methods' range, as % of their mean": 3, "the resistivity over the number of defects for each 100 of all the sites, µΩ·cm": {"r²SCAN": 12, "PBEsol": 12, "LDA": 12}, "each element's rough share of the states at the Fermi level within the atoms' spheres, in r²SCAN, %": {"Cu": 59, "Re": 41}, "the relaxed cells, in PBEsol": {"density, g/cm³": 11.0, "the perfect crystal's density, g/cm³": 9.37, "swelling over the perfect crystal with as many sites, % by volume (unsure by 0.5 points or more)": 4.7, "the largest principal strain of any cell against the perfect crystal, at equal volumes, % (unsure by up to 2 points)": 0.5, "rms move of the atoms from their sites, Å": 0.07, "shortest and typical distance from an atom of the first element to the nearest of the second, Å": {"Re–Re": [2.35, 2.45], "Re–Cu": [2.5, 2.55], "Cu–Cu": [2.42, 2.5]}}, "the first cell": {"vectors, Å": [[3.628, -9.002, 9.04], [3.632, -7.184, -10.833], [12.692, 5.391, -0.008]], "atoms, Å": [["Cu", 16.34, -3.62, -9.01], ["Cu", 16.26, -5.44, -7.22], ["Cu", 16.33, -7.19, -5.41], ["Cu", 14.46, -10.72, -3.56], ["Cu", 16.31, -8.95, -3.61], ["Cu", 18.16, -7.19, -3.61], ["Cu", 16.37, -10.75, -1.84], ["Cu", 10.86, -5.45, -9.0], ["Cu", 12.83, -3.67, -9.02], ["Cu", 14.55, -1.81, -9.04], ["Cu", 9.09, -8.99, -7.24], ["Cu", 10.88, -7.2, -7.22], ["Cu", 12.72, -5.42, -7.19], ["Cu", 14.51, -3.62, -7.21], ["Cu", 9.11, -10.79, -5.43], ["Cu", 10.88, -8.99, -5.44], ["Cu", 12.67, -7.22, -5.43], ["Cu", 14.47, -5.44, -5.41], ["Cu", 16.17, -3.61, -5.35], ["Cu", 9.09, -12.56, -3.63], ["Cu", 10.88, -10.76, -3.63], ["Cu", 12.65, -8.96, -3.62], ["Cu", 14.47, -7.2, -3.63], ["Cu", 16.28, -5.42, -3.61], ["Cu", 9.03, -14.41, -1.88], ["Cu", 10.9, -12.55, -1.87], ["Cu", 12.63, -10.71, -1.81], ["Cu", 14.5, -8.92, -1.82], ["Cu", 16.34, -7.19, -1.8], ["Cu", 16.34, -8.99, -0.02], ["Cu", 18.15, -7.19, 0.01], ["Cu", 5.4, -7.21, -9.06], ["Cu", 8.95, -3.61, -9.02], ["Cu", 7.29, -7.18, -7.22], ["Cu", 9.06, -5.39, -7.22], ["Cu", 12.79, -1.77, -7.23], ["Cu", 14.5, 0.02, -7.25], ["Cu", 7.41, -8.98, -5.37], ["Cu", 9.13, -7.19, -5.43], ["Cu", 10.9, -5.42, -5.42], ["Cu", 12.7, -3.6, -5.43], ["Cu", 14.48, -1.79, -5.41], ["Cu", 7.29, -10.79, -3.62], ["Cu", 9.13, -8.98, -3.6], ["Cu", 10.88, -7.2, -3.61], ["Cu", 12.66, -5.43, -3.63], ["Cu", 14.43, -3.62, -3.6], ["Cu", 7.29, -12.55, -1.8], ["Cu", 9.1, -10.78, -1.8], ["Cu", 10.86, -8.97, -1.78], ["Cu", 12.65, -7.22, -1.79], ["Cu", 16.28, -3.64, -1.8], ["Cu", 7.26, -14.38, 0.02], ["Cu", 10.88, -10.74, 0.02], ["Cu", 12.69, -8.98, 0.01], ["Cu", 14.5, -7.21, 0.0], ["Cu", 16.32, -5.39, 0.0], ["Cu", 12.67, -10.75, 1.83], ["Cu", 14.55, -8.96, 1.81], ["Cu", 16.32, -7.17, 1.76], ["Cu", 3.55, -7.19, -7.2], ["Cu", 5.38, -5.44, -7.15], ["Cu", 7.27, -3.56, -7.13], ["Cu", 7.29, -5.41, -5.43], ["Cu", 9.13, -3.59, -5.44], ["Cu", 10.93, -1.78, -5.45], ["Cu", 12.69, 0.01, -5.43], ["Cu", 5.43, -9.04, -3.53], ["Cu", 7.32, -7.2, -3.59], ["Cu", 9.12, -5.4, -3.63], ["Cu", 10.9, -3.6, -3.63], ["Cu", 12.71, -1.8, -3.63], ["Cu", 14.47, 0.0, -3.61], ["Cu", 5.44, -10.82, -1.8], ["Cu", 9.11, -7.18, -1.78], ["Cu", 10.9, -5.41, -1.8], ["Cu", 12.66, -3.61, -1.81], ["Cu", 14.44, -1.84, -1.8], ["Cu", 7.25, -10.77, 0.02], ["Cu", 9.07, -8.98, 0.03], ["Cu", 10.87, -7.19, 0.03], ["Cu", 12.67, -5.41, 0.03], ["Cu", 14.46, -3.62, 0.03], ["Cu", 7.25, -12.58, 1.81], ["Cu", 9.08, -10.78, 1.81], ["Cu", 10.87, -8.97, 1.8], ["Cu", 12.72, -7.17, 1.78], ["Cu", 14.51, -5.4, 1.79], ["Cu", 16.31, -3.61, 1.82], ["Cu", 14.58, -7.18, 3.6], ["Cu", 16.31, -5.37, 3.6], ["Cu", 3.57, -5.38, -5.4], ["Cu", 5.42, -3.57, -5.46], ["Cu", 7.23, -1.75, -5.44], ["Cu", 3.54, -7.22, -3.56], ["Cu", 7.3, -3.62, -3.76], ["Cu", 9.1, -1.8, -3.71], ["Cu", 10.93, 0.01, -3.62], ["Cu", 12.71, 1.81, -3.6], ["Cu", 5.43, -7.21, -1.78], ["Cu", 7.32, -5.47, -1.78], ["Cu", 11.02, -1.8, -1.83], ["Cu", 12.74, 0.0, -1.8], ["Cu", 5.44, -8.99, 0.0], ["Cu", 7.26, -7.2, 0.04], ["Cu", 9.09, -5.4, 0.03], ["Cu", 10.95, -3.63, 0.06], ["Cu", 12.71, -1.81, 0.04], ["Cu", 14.49, -0.02, 0.01], ["Cu", 5.44, -10.76, 1.78], ["Cu", 7.26, -8.98, 1.8], ["Cu", 9.06, -7.19, 1.81], ["Cu", 10.88, -5.4, 1.82], ["Cu", 12.7, -3.61, 1.84], ["Cu", 14.49, -1.81, 1.84], ["Cu", 7.25, -10.76, 3.57], ["Cu", 9.04, -8.97, 3.59], ["Cu", 10.89, -7.19, 3.56], ["Cu", 12.72, -5.43, 3.57], ["Cu", 14.5, -3.6, 3.62], ["Cu", 12.74, -7.18, 5.41], ["Cu", 14.52, -5.42, 5.45], ["Cu", 3.57, -3.58, -3.65], ["Cu", 5.37, -1.76, -3.69], ["Cu", 7.22, 0.02, -3.66], ["Cu", 3.56, -5.44, -1.79], ["Cu", 10.93, 1.75, -1.81], ["Cu", 12.75, 3.56, -1.82], ["Cu", 5.42, -5.42, 0.04], ["Cu", 7.2, -3.64, 0.09], ["Cu", 10.98, 0.03, 0.05], ["Cu", 12.76, 1.79, 0.01], ["Cu", 5.44, -7.2, 1.82], ["Cu", 7.24, -5.41, 1.82], ["Cu", 9.06, -3.63, 1.83], ["Cu", 10.92, -1.79, 1.84], ["Cu", 12.73, -0.01, 1.83], ["Cu", 5.45, -8.98, 3.6], ["Cu", 7.25, -7.19, 3.6], ["Cu", 9.03, -5.38, 3.57], ["Cu", 10.85, -3.58, 3.56], ["Cu", 12.69, -1.79, 3.62], ["Cu", 14.51, -0.01, 3.62], ["Cu", 5.45, -10.8, 5.42], ["Cu", 7.22, -9.0, 5.41], ["Cu", 14.52, -1.77, 5.42], ["Cu", 10.87, -7.27, 7.27], ["Cu", 12.71, -5.47, 7.27], ["Cu", 14.52, -3.6, 7.2], ["Cu", 1.84, -3.61, -1.8], ["Cu", 3.63, -1.83, -1.81], ["Cu", 5.36, 0.01, -1.81], ["Cu", 3.63, -3.62, 0.01], ["Cu", 5.4, -1.8, 0.04], ["Cu", 7.18, 0.02, 0.06], ["Cu", 9.08, 1.75, 0.03], ["Cu", 3.62, -5.4, 1.83], ["Cu", 5.43, -3.61, 1.81], ["Cu", 7.26, -1.8, 1.82], ["Cu", 9.07, 0.01, 1.87], ["Cu", 10.92, 1.76, 1.83], ["Cu", 3.64, -7.19, 3.61], ["Cu", 5.46, -5.41, 3.6], ["Cu", 7.23, -3.59, 3.59], ["Cu", 9.05, -1.8, 3.59], ["Cu", 10.87, -0.03, 3.62], ["Cu", 5.46, -7.18, 5.41], ["Cu", 7.24, -5.37, 5.41], ["Cu", 9.03, -3.57, 5.39], ["Cu", 10.84, -1.78, 5.41], ["Cu", 5.48, -9.02, 7.22], ["Cu", 7.23, -7.19, 7.23], ["Cu", 9.05, -5.37, 7.28], ["Cu", 1.84, -1.83, 0.01], ["Cu", 3.6, -0.03, -0.01], ["Cu", 5.38, 1.79, 0.0], ["Cu", 1.83, -3.62, 1.81], ["Cu", 3.61, -1.81, 1.82], ["Cu", 5.43, -0.03, 1.83], ["Cu", 3.71, -3.61, 3.59], ["Cu", 3.65, -5.38, 5.4], ["Cu", 3.66, -7.17, 7.19], ["Cu", 0.04, -0.04, -0.04], ["Re", 14.5, -12.55, -1.71], ["Re", 18.2, -8.99, -1.81], ["Re", 14.51, -10.87, -0.01], ["Re", 7.15, -5.37, -9.03], ["Re", 5.44, -8.99, -7.1], ["Re", 10.91, -3.56, -7.29], ["Re", 5.46, -10.72, -5.46], ["Re", 14.45, -5.43, -1.79], ["Re", 9.16, -12.64, 0.01], ["Re", 5.42, -7.27, -5.37], ["Re", 7.29, -9.0, -1.79], ["Re", 12.73, -8.95, 3.59], ["Re", 5.44, -5.38, -3.61], ["Re", 9.04, -3.52, -1.76], ["Re", 16.35, -3.61, 5.43], ["Re", 18.09, -7.16, 3.58], ["Re", 5.48, -3.66, -1.88], ["Re", 7.21, -1.83, -1.85], ["Re", 9.08, -0.08, -1.75], ["Re", 3.59, -7.22, 0.03], ["Re", 9.13, -1.78, -0.02], ["Re", 9.07, -7.15, 5.42], ["Re", 10.88, -5.4, 5.44], ["Re", 12.62, -3.62, 5.42], ["Re", 10.92, 3.54, -0.04]]}, "run_times": ["relaxations with the learned potential PET-MAD, and not DFT, 4 runs (208 atoms): 42 to 48 s each on 4 vCPUs (AMD EPYC, Intel Xeon).", "PBEsol relaxation, in VASP, 5 runs (208 atoms): 903 to 8,156 s each on 32 vCPUs (AMD EPYC, Intel Xeon).", "r²SCAN single point with optical matrix elements, in VASP, 6 runs (208 atoms): 2,275 to 7,669 s each on 32 vCPUs (AMD EPYC, Intel Xeon).", "PBEsol single point with optical matrix elements, in VASP, 6 runs (208 atoms): 2,152 to 6,469 s each on 32 vCPUs (AMD EPYC, Intel Xeon).", "LDA single point with optical matrix elements, in VASP, 6 runs (208 atoms): 2,284 to 8,235 s each on 32 vCPUs (AMD EPYC, Intel Xeon)."]}